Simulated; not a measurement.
{"material": "an amorphous solid of 50.0% As, 50.0% Se by atoms", "nominal_atomic_percent": {"As": 50.0, "Se": 50.0}, "how_its_cells_were_made": "A learned potential (a NEP) cooled 6 melts of about 100 atoms (starting temperature 1200 K) at 0.7 K/ps, under 0.3 GPa, and another, PET-MAD, annealed them. VASP, in r²SCAN+rVV10 without spin, then relaxed each glass's atoms and volume at 0 K. The melts were cooled under a load, which was chosen to bring six trial glasses near their measured densities. So fast a quench leaves more disorder than a real glass has, and the composition may really crystallise or unmix.", "cell": "Number 5 of 6. One cell's values scatter about the glass's.", "atoms_in_the_cell": {"As": 50, "Se": 50}, "structure": {"method": "A learned potential's quench, last relaxed in r²SCAN+rVV10 by our DFT code.", "cubic_cell_side_angstrom": 14.244, "positions_angstrom": {"As": [[4.23, 10.82, 2.08], [4.24, 7.36, 9.75], [3.42, 11.11, 13.97], [7.18, 9.24, 7.9], [4.42, 11.3, 8.72], [1.79, 1.4, 11.06], [8.59, 3.04, 8.61], [6.52, 8.98, 14.02], [9.36, 6.98, 4.45], [12.35, 4.65, 0.02], [3.97, 6.27, 3.57], [13.08, 8.18, 5.12], [8.08, 1.82, 12.57], [4.63, 1.68, 12.22], [9.76, 4.26, 6.84], [10.07, 10.7, 5.04], [11.73, 2.81, 6.93], [6.3, 13.58, 10.29], [4.84, 3.63, 1.0], [13.65, 1.96, 10.36], [3.85, 13.88, 3.47], [1.0, 9.11, 12.91], [12.75, 9.81, 6.99], [11.95, 7.01, 0.83], [10.75, 1.64, 4.95], [1.66, 11.32, 5.15], [3.97, 1.26, 6.61], [8.07, 13.5, 4.52], [9.2, 4.46, 2.02], [4.64, 7.08, 7.23], [9.71, 14.09, 6.33], [11.83, 5.3, 9.98], [14.21, 0.86, 14.12], [5.05, 4.08, 12.79], [7.66, 6.38, 2.71], [1.21, 2.99, 14.21], [13.76, 9.38, 3.02], [10.7, 14.18, 9.41], [0.9, 7.14, 10.37], [0.83, 3.14, 7.13], [2.49, 4.85, 6.47], [12.6, 7.49, 12.68], [7.0, 6.7, 7.85], [8.21, 0.85, 1.74], [1.9, 9.22, 3.79], [9.36, 9.98, 12.74], [3.96, 12.72, 10.74], [12.22, 12.25, 12.26], [0.92, 10.68, 10.95], [12.73, 12.64, 4.1]], "Se": [[4.29, 3.52, 7.4], [12.97, 12.16, 6.46], [7.44, 4.14, 13.03], [13.3, 6.86, 8.87], [6.18, 5.45, 4.33], [7.99, 2.81, 3.2], [10.34, 9.65, 7.16], [6.25, 0.65, 13.65], [2.97, 2.09, 1.28], [1.2, 7.88, 5.69], [12.64, 1.83, 12.54], [8.77, 8.13, 14.22], [0.83, 12.71, 3.37], [13.11, 14.02, 9.52], [10.6, 6.51, 11.69], [7.37, 11.19, 13.5], [10.33, 8.92, 3.4], [7.9, 1.18, 7.28], [5.12, 1.42, 4.42], [10.31, 2.22, 10.15], [5.84, 1.71, 10.13], [5.89, 9.74, 9.92], [11.16, 10.93, 14.03], [7.73, 11.16, 4.92], [2.67, 4.34, 4.12], [3.95, 5.85, 1.19], [6.3, 6.09, 10.06], [10.07, 12.94, 11.43], [12.94, 0.75, 4.41], [2.55, 14.11, 9.34], [2.49, 5.47, 9.73], [5.9, 9.13, 2.12], [3.41, 8.88, 13.01], [5.57, 12.83, 2.09], [1.34, 13.88, 12.63], [6.1, 12.89, 7.98], [14.0, 5.49, 12.65], [3.85, 12.32, 5.34], [10.89, 5.3, 3.6], [13.37, 4.01, 5.66], [5.35, 9.19, 6.33], [12.75, 10.54, 10.62], [10.21, 6.07, 8.34], [13.9, 3.77, 1.65], [9.76, 1.47, 0.05], [9.71, 13.49, 2.76], [1.62, 9.18, 9.22], [14.11, 7.32, 1.83], [1.05, 10.91, 0.33], [1.68, 1.24, 5.88]]}}, "density": {"method": "The volume that VASP's r²SCAN+rVV10 gave after the learned potential's quench.", "known_error": "It was about 4% under the measured density in 32 chalcogenide glasses and films.", "g_per_cm3": 4.42}, "thermal_conductivity": {"method": "Calculated by the harmonic theory of Allen and Feldman, in r²SCAN+rVV10 without spin, by our plane-wave PAW DFT code. That relaxed the cell's atoms again at its volume, to 0.003 eV/Å, and found its force constants by perturbation theory, at 300 eV and Γ. They were interpolated to 4×4×4 wavevectors, with the long-ranged forces of the Born charges. A mode's diffusivity sums its couplings to the others by the heat flux, and we gave that sum's delta function a Gaussian's standard deviation of 0.4 meV, which is four spacings of the lower half of the modes. The modes have Bose–Einstein statistics, and the structure is frozen at every temperature. Anharmonicity, the long free paths of sound waves, any electrons' heat and a film's interfaces are left out.", "known_error": "It usually reads low, and it failed its check on changes. For about 35 chalcogenide glasses and films at room temperature, it gave a median of about 0.75 of the measured value, and 0.6 to 1.15 for eight in ten. Most bulk selenides read about 0.7, as did Ge₂Sb₂Te₅, the best-measured film, while one laboratory's films and two Te-rich glasses mostly read high. It followed the changes among bulk Ge–Ga–Se glasses, but among like tellurides it did worse than assuming none. Other temperatures are unchecked, and many such glasses soften or crystallise below 600 K.", "at_300_k_w_per_m_k": 0.141, "along_x_y_and_z_at_300_k_w_per_m_k": [0.154, 0.149, 0.12], "by_temperature_w_per_m_k": {"100 K": 0.125, "150 K": 0.134, "200 K": 0.138, "250 K": 0.14, "300 K": 0.141, "400 K": 0.142, "500 K": 0.143, "600 K": 0.143}}, "dielectric_response": {"method": "Perturbation theory in r²SCAN+rVV10 by our DFT code, on one shifted k-point, with the ions' part from the harmonic modes at Γ. One soft mode can dominate that part in a cell.", "known_error": "These weren't checked against measurements, and defect levels in a quenched cell's gap can inflate them. In 99 chalcogenide cells the electronic constant was a median 6% above that of a method in VASP, and the static one 9%.", "electronic_dielectric_constant": 8.44, "static_dielectric_constant": 10.7, "mean_born_charges_e": {"As": 1.18, "Se": -1.18}}, "run_times": ["r²SCAN+rVV10 relaxation, perturbation theory with a field and Allen–Feldman sums in our DFT code (100 atoms): 1,079 s on 16 vCPUs (AMD EPYC)."]}